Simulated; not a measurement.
{"formula": "CaC2", "space_group": "I4/mmm", "property": "vacancy", "of": {"defect": "C vacancy", "charge": 0}, "method": {"name": "r²SCAN supercell, relaxed in a fixed cell", "program": "dft", "known_error": "In 25 pure metals the vacancy's energy was 0.3 eV from the measured one on average and up to 1.1 eV off, and five vacancies other than O's in compounds with a gap were 0.2 to 1.1 eV too low; no alloy or metallic compound was checked, and of magnetic compounds only two oxides, whose O vacancies were 0.3 and 0.9 eV too high."}, "notes": ["It is in a supercell of 60 atoms that repeats every 10.8 Å.", "This functional tends to spread electrons that may really be localised, with a distortion and a deep level, and no starting structure was made to localise a single one.", "Only the neutral defect was calculated, though in a crystal with a gap a charged one may cost less.", "The remaining notes are on the crystal's structure and ground state.", "The gap in r²SCAN is typically 20 to 30% too narrow, by our tests."], "caution": "Some of these results are doubtful; see the notes after them.", "structure": {"cell": {"a": 3.866, "c": 6.393}, "sites": [["Ca", "2a", 0, 0, 0], ["C", "4e", 0, 0, 0.4021]], "relaxed_in": "r²SCAN", "starting_structure": "a calculated one from the Materials Project"}, "values": {"formation_energy_with_its_atom_put_in_its_element_eV": 2.94, "the_same_with_no_atom_moved_eV": 3.26, "element_as": "graphite (space group P6_3/mmc)", "change_of_net_moment_muB": null}, "ground_state": {"method": "r²SCAN", "program": "dft", "energy_above_hull_meV_per_atom": 94, "magnetic_order": "none"}, "notes_on_the_results": {"notes": ["Relaxing moves the nearest atom, C, by 0.48 Å inwards. The only distance that shortens by 0.4 Å or more, to under 3.6 Å, is C–Ca, from 3.82 to 3.40 Å.", "It has a moment of 2.31 μB. This cell's electrons don't divide between the spins in whole numbers, as a lone defect's would, so its moment is unsure. The crystal's gap in r²SCAN is 1.66 eV, and the vacancy leaves 1.0 electrons in the conduction band or near it. Electrons or holes crowd the band of so small a cell, and an estimate of that, 0.23 eV, has been taken off the energy. Even so, the vacancy's energy can lie 0.5 eV from a lone one's.", "A learned potential (PET-OMat) gave DFT its first guess, and found no other low minimum by pushing the atoms around this vacancy. From the undistorted crystal, DFT reached the same energy.", "The crystal lies above a mixture that has elemental C, so C's chemical potential in it may be above the element's, which would raise the energy by as much."]}, "run_times": {"this_property": ["The learned potential PET-OMat, relaxations of a supercell with a vacancy (59 atoms, 1 defect position): 2.9 min on 16 vCPUs (AMD EPYC).", "r²SCAN relaxation in a fixed cell, 5 runs (2×2×2 k-mesh): from 12 s (60 atoms, 5 steps) to 40 s (59 atoms, spin-polarised, 8 steps) on 16 vCPUs (AMD EPYC), summing to 2.0 min.", "r²SCAN single point, 4 runs (59 atoms, spin-polarised): from 15 s (2×2×2 k-mesh) to 37 s (3×3×3 k-mesh) on 16 vCPUs (AMD EPYC), summing to 97 s.", "r²SCAN single point, 2 runs (3 atoms): 4 s (160 k-points) and 5 s (540 k-points) on 4 vCPUs (AMD EPYC).", "Together these used 1.8 vCPU-hours.", "Its runs, timed or not, include those on the perfect crystal, but not any shared ones behind its element's energy."]}}